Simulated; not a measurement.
{"formula": "CsPuF3", "space_group": "C2/m", "property": "relaxed structure and formation energy", "method": {"name": "r²SCAN", "program": "dft", "known_error": "On compounds of Pa to Cm in our tests, with or without rVV10, it missed over 50 measured formation enthalpies by 0.07 to 0.08 eV per atom and 147 volumes by 2.2% on average."}, "notes": ["A learned potential took the relaxation's first steps, and DFT finished it. No distortion of lower symmetry was looked for, except any that an order of spins or orbitals brings, so the crystal may be unstable against one.", "The values with spin–orbit coupling rest on a further run, with no atom moved and the spins started along c. All the others leave it out. With Pa to Cm we haven't tested the coupling's effect on the formation energy against measurement, and it can differ much between functionals and between programs.", "The hull is built from a list of measured and predicted phases of these elements, in the same method. Most of those were relaxed by a learned potential and then loosely by DFT, which in a few left the potential's cell as it was.", "In our tests the cohesive energies of Th to Cm missed by up to 1 eV per atom.", "The density takes Pu's mass number as 244.", "A label such as F1 counts that element's sites, in the structure's order.", "The formation energy is relative to bcc Cs, distorted δ-Pu (not its usual form, antiferromagnetic in r²SCAN, unlike the real metal) and F₂ molecules.", "Our list of phases has no other structure of this formula, so none was compared.", "A partly filled 5f shell has several states in r²SCAN, and a calculation can end in one that is up to 0.1 eV per atom above the lowest, with another gap and another ranking of the magnetic orders. An order of the 5f electrons can distort a crystal far more here than it really does: in our tests it strained a cubic one by 3.5%.", "The moments on plutonium are the spins alone, without the orbital moment, which opposes the spin and is usually as large or larger. The real moments on plutonium, and their order, may be quite different, or they may vanish. With five 5f electrons plutonium's real moment is about 1 μB at most, and with six it is zero, so a larger spin here doesn't mean a larger real moment.", "Plutonium has no stable isotope, so this crystal is radioactive.", "Its gap is called direct or indirect in the zone of the magnetic cell, which is twice as large as the crystal's primitive cell and folds its bands. r²SCAN puts the filled 5f levels of plutonium too high and the empty ones too low, so the real gap may be much wider than r²SCAN's, as it was by 1.5 to 2 eV in our tests of three dioxides.", "With spin–orbit coupling a gap in r²SCAN is usually too narrow, so it needn't be nearer the real one than the gap without.", "r²SCAN can choose the wrong magnetic order, or give one to a crystal that really has none."], "caution": "Some of these results are doubtful; see the notes after them.", "structure": {"cell": {"a": 10.964, "b": 6.371, "c": 7.325, "beta": 117.48}, "sites": [["Cs", "4i", 0.1278, 0, 0.3791], ["Pu", "4i", 0.3614, 0, 0.0398], ["F", "4i", 0.4062, 0, 0.728], ["F", "8j", 0.1899, 0.239, 0.7838]], "relaxed_in": "r²SCAN", "before_relaxation": {"source": "a calculated one from the Alexandria database", "space_group": "R-3m", "cell": {"a": 6.509, "c": 19.523}, "sites": [["Cs", "6c", 0, 0, 0.126], ["Pu", "6c", 0, 0, 0.3448], ["F", "18h", 0.1578, 0.8422, 0.2568]]}}, "values": {"formation_energy_eV_per_atom": -3.314, "energy_above_hull_meV_per_atom": 99, "cohesive_energy_eV_per_atom": 4.63, "band_gap_eV": 0.45, "gap_is_direct": true, "least_direct_gap_eV": 0.45, "density_g_per_cm3": 6.35, "volume_Å3_per_atom": 22.7, "magnetic_order": "antiferromagnetic", "kind_of_order_is_decided_in_this_method": false, "net_moment_μB_per_formula_unit": 0.0, "formation_energy_with_spin_orbit_eV_per_atom": -3.267, "band_gap_with_spin_orbit_eV": 0.35, "dimensions_of_bonding": 3, "is_polar": false, "nearest_neighbours_Å": {"Pu–F": 2.32, "Cs–F": 2.94}, "neighbours": {"Cs": "9 F at 2.94 to 3.47 Å", "Pu": "6 F at 2.32 to 2.55 Å [PuF₆ trigonal prism]", "F1": "2 Pu at 2.32 and 2.55 Å (87° apart) and 3 Cs (1 at 2.94 and 2 at 3.26 Å)", "F2": "2 Pu at 2.33 and 2.47 Å (108° apart) and 3 Cs (1 at 3.12, 1 at 3.22 and 1 at 3.47 Å)"}, "shortest_distances_of_other_pairs_Å": {"Pu–Pu": 3.35, "Cs–Cs": 3.95}, "lowest_mixture_of_other_formulas": [{"formula": "Cs2PuF5", "space_group": "Pnma", "share_of_atoms": 0.8, "formation_energy_eV_per_atom": -3.565, "structure_is_from": "Alexandria"}, {"formula": "PuF3", "space_group": "P6_3cm", "share_of_atoms": 0.133, "formation_energy_eV_per_atom": -4.194, "structure_is_by_analogy": true}, {"formula": "Pu", "space_group": "C2/m", "share_of_atoms": 0.067, "formation_energy_eV_per_atom": -0.025, "lies_below_the_elements_reference": true, "structure_is_from": "the Materials Project"}], "energy_above_that_mixture_meV_per_atom": 99}, "notes_on_the_results": {"notes": ["The crystal's relaxation began in space group R-3m with 10 atoms in the primitive cell, and didn't keep that symmetry.", "Through its 6 F, Pu shares edges with 3 Pu. That count leaves out Cs.", "The magnetic order is undecided, since the states that were compared may fill their orbitals differently.", "Spin–orbit coupling changes the gap by at most a third, and on average narrows the direct gaps by under a third of the least one, so the bands are taken not to be inverted by it."]}, "run_times": {"relaxation_and_ground_state": ["The learned potential PET-OMat, first guess at the structure, which DFT may not use (10 atoms): 15 s on 4 vCPUs (AMD EPYC).", "r²SCAN single point, 9 runs (10 atoms, spin-polarised): from 27 s (50 k-points) to 2.9 min (5×5×5 k-mesh, light settings) on 4 vCPUs (Intel Xeon), summing to 11 min.", "r²SCAN single point, 13 runs (spin-polarised): from 15 s (20 atoms, 64 k-points, light settings) to 80 s (20 atoms, 80 k-points) on 16 vCPUs (Intel Xeon), summing to 10 min.", "r²SCAN relaxation, 8 runs (spin-polarised): from 74 s (10 atoms, 196 k-points, 7 steps) to 19 min (20 atoms, 50 k-points, 11 steps) on 16 vCPUs, summing to 40 min.", "r²SCAN single point with band energies, 4 runs (20 atoms, spin-polarised): from 32 s (30 k-points, bands at 12 k-points) to 94 s (98 k-points, bands at 90 k-points) on 16 vCPUs (Intel Xeon), summing to 4.5 min.", "r²SCAN+SOC single point with band energies, 2 runs (20 atoms, 30 k-points): 5.5 min (bands at 12 k-points) and 33 min (with a search for the band edges over many further k-points) on 16 vCPUs (Intel Xeon).", "Together these used 26 vCPU-hours."]}}